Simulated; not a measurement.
{"formula": "TaMnNi6", "space_group": "P4/mmm", "property": "relaxed structure and formation energy", "method": {"name": "r²SCAN", "program": "dft", "known_error": "On magnetic metals in our tests, it missed measured formation enthalpies by 0.08 eV per atom and volumes by 2% on average. Its competing phases and elements may have used any of our builds. Put on one zero, their energies agreed within 0.13 meV per atom in nine of ten, but about one magnetic run in fifty ended in another state."}, "notes": ["A learned potential took the relaxation's first steps, and DFT finished it. No distortion of lower symmetry was looked for, except any that an order of spins or orbitals brings, so the crystal may be unstable against one.", "The values with spin–orbit coupling rest on a further run, with no atom moved and the spins started along c. All the others leave it out.", "The hull is built from a list of measured and predicted phases of these elements, in the same method. Most of those were relaxed by a learned potential and then loosely by DFT, which in a few left the potential's cell as it was.", "In our tests the cohesive energies of 22 transition metals missed by 0.4 eV per atom on average, and a compound carries its elements' errors in proportion.", "The states at the Fermi level are averaged over about 0.1 eV.", "A label such as Ni1 counts that element's sites, in the structure's order.", "The formation energy is relative to bcc Ta, antiferromagnetic δ-Mn (lower in r²SCAN than its usual form) and ferromagnetic fcc Ni.", "Our list of phases has no other structure of this formula, so none was compared.", "r²SCAN can give a metal moments that are too large, or that the real one lacks, and can choose the wrong order."], "structure": {"cell": {"a": 5.091, "c": 3.581}, "sites": [["Ta", "1a", 0, 0, 0], ["Mn", "1c", 0.5, 0.5, 0], ["Ni", "2f", 0, 0.5, 0], ["Ni", "4k", 0.2512, 0.2512, 0.5]], "relaxed_in": "r²SCAN", "before_relaxation": {"source": "a guess, made by putting other elements into another crystal's structure, and relaxing or resizing it with learned potentials", "space_group": "P4/mmm", "cell": {"a": 5.086, "c": 3.589}, "sites": [["Ta", "1a", 0, 0, 0], ["Mn", "1c", 0.5, 0.5, 0], ["Ni", "2f", 0, 0.5, 0], ["Ni", "4k", 0.2516, 0.2516, 0.5]]}}, "values": {"formation_energy_eV_per_atom": -0.261, "energy_above_hull_meV_per_atom": 11, "cohesive_energy_eV_per_atom": 5.15, "band_gap_eV": 0.0, "states_at_fermi_level_per_eV_per_atom": 0.56, "unenhanced_sommerfeld_coefficient_mJ_per_K2_per_mol_of_atoms": 1.32, "density_g_per_cm3": 10.52, "volume_Å3_per_atom": 11.6, "magnetic_order": "ferromagnetic", "kind_of_order_is_decided_in_this_method": true, "net_moment_μB_per_formula_unit": 4.92, "formation_energy_with_spin_orbit_eV_per_atom": -0.264, "band_gap_with_spin_orbit_eV": 0.0, "states_at_fermi_level_with_spin_orbit_per_eV_per_atom": 0.55, "dimensions_of_bonding": 3, "is_polar": false, "nearest_neighbours_Å": {"Mn–Ni": 2.53, "Ni–Ni": 2.53, "Ta–Ni": 2.55}, "neighbours": {"Ta": "12 Ni at 2.55 Å [cuboctahedron]", "Mn": "12 Ni (8 at 2.53 and 4 at 2.55 Å) [cuboctahedron]", "Ni1": "8 Ni at 2.54 Å, 2 Ta at 2.55 Å and 2 Mn at 2.55 Å [cuboctahedron]", "Ni2": "2 Mn at 2.53 Å, 8 Ni (2 at 2.53, 4 at 2.54 and 2 at 2.56 Å) and 2 Ta at 2.55 Å [cuboctahedron]"}, "shortest_distances_of_other_pairs_Å": {"Ta–Ta": 3.58, "Mn–Mn": 3.58, "Ta–Mn": 3.6}, "lowest_mixture_of_other_formulas": [{"formula": "TaNi3", "space_group": "I4/mmm", "share_of_atoms": 0.5, "formation_energy_eV_per_atom": -0.341, "structure_is_from": "the Materials Project"}, {"formula": "MnNi3", "space_group": "Pm-3m", "share_of_atoms": 0.5, "formation_energy_eV_per_atom": -0.203, "structure_is_from": "the Materials Project"}], "energy_above_that_mixture_meV_per_atom": 11}, "notes_on_the_results": {"notes": ["The relaxed crystal is itself among the listed phases, one built by analogy with a form of TiMnNi₆."]}, "run_times": {"relaxation_and_ground_state": ["The learned potential PET-OMat, first guess at the structure, which DFT may not use (8 atoms): 10 s on 4 vCPUs (Intel Xeon).", "r²SCAN single point, 9 runs (spin-polarised): from 11 s (8 atoms, 175 k-points) to 26 s (8 atoms, 882 k-points) on 4 vCPUs (AMD EPYC), summing to 2.5 min.", "r²SCAN single point, 6 runs (spin-polarised): from 11 s (16 atoms, 192 k-points, light settings) to 1.8 min (32 atoms, 240 k-points) on 16 vCPUs (AMD EPYC), summing to 3.9 min.", "r²SCAN relaxation, 3 runs (spin-polarised): from 9 s (8 atoms, 400 k-points, 6 steps) to 2.2 min (32 atoms, 240 k-points, 5 steps) on 16 vCPUs (AMD EPYC), summing to 3.2 min.", "r²SCAN single point with band energies (8 atoms, 882 k-points, bands at 228 k-points, spin-polarised): 12 s on 16 vCPUs (AMD EPYC).", "r²SCAN single point with density of states (8 atoms, 250 k-points, 2,000-point k-mesh for the density of states, spin-polarised): 12 s on 16 vCPUs (AMD EPYC).", "r²SCAN+SOC single point with density of states (8 atoms, 250 k-points, 2,000-point k-mesh for the density of states): 29 s on 16 vCPUs (AMD EPYC).", "Together these used 2.3 vCPU-hours."]}}